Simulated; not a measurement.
{"title": "PH₃(g) → PH₂* + H*, at the two atoms of one dimer (bare As and bare As) on GaAs(001)-c(4×4)β", "sort": "dissociative adsorption", "process": "epitaxy on GaAs from the vapour, or its doping, pretreatment or contamination", "equation": "PH₃(g) → PH₂* + H*", "surface": "GaAs(001)-c(4×4)β: blocks of three As dimers on a whole layer of As. It is clean. The site is the two atoms of one dimer (As and As), which are bare. That dimer is the middle one of its block. In the equation, * marks a group on the surface.", "molecules": ["phosphine"], "series": [{"series": "dissociative adsorption, as the reaction changes (crystal: GaAs; face: (001)-c(4×4)β; cover of the other sites: none; at the two atoms of one dimer (bare As and bare As))", "what_changes": "the reaction", "here": "PH₃(g) → PH₂* + H*"}, {"series": "dissociative adsorption, as the crystal changes (reaction: PH₃(g) → PH₂* + H*; face: (001)-c(4×4)β; cover of the other sites: none; at the two atoms of one dimer (bare As and bare As))", "what_changes": "the crystal", "here": "GaAs"}, {"series": "dissociative adsorption, as the face changes (reaction: PH₃(g) → PH₂* + H*; crystal: GaAs; cover of the other sites: none)", "what_changes": "the face", "here": "(001)-c(4×4)β, at the two atoms of one dimer (bare As and bare As)"}], "method": {"slab": "The slab has 8 atomic layers, and was built at the bulk's r²SCAN+rVV10 lattice constants. Its lowest two layers are held, as is the underside's ending of H on three dangling bonds in four. The top's reconstruction and cover were chosen, and weren't tested against others. For this record DFT relaxed all but the 28 held atoms of the slab's 74 (Ga₂₄As₃₈H₁₂), in a periodic cell of 11.30 by 11.30 Å at 90° (1.28 nm²) that is 27.5 Å high.", "dft": "Plane-wave PAW DFT in our DFT code, with a cutoff of 510 eV (around which the plane waves fade out), a 2×2 mesh of k-points shifted from Γ by 0.5 and 0.5 of a step, Gaussian smearing of 0.02 eV and a dipole correction. Each gas is one molecule in a box, at the same cutoff. Structures were converged on r²SCAN+rVV10's own forces, to 0.03 eV/Å unless a doubt says otherwise, by our optimiser, in which a learned potential only chooses the next point. Each energy is then a single point with a search for lower electronic states, magnetic ones included. The values in HSE06-D3(BJ), rev-vdW-DF2 and RPBE are such single points on r²SCAN+rVV10's structures, and not those methods' own minima or saddles. RPBE has no dispersion term, so can put a state that dispersion binds, as it does a large adsorbed molecule, far too high.", "search": "Paths were searched with the potential PET-MAD (PET-MAD-S 1.6, learned from r²SCAN without spin), with D3(BJ) added. From 2 choices of reacting atoms it relaxed 112 poses with the bonds half made, tried to climb from 16 of them to saddles, and drove the bonds from 10 other starts, and found 12 paths, repeats included. 3 of the lowest paths were then tried in DFT. The record gives one that runs downhill from the gas if there is one, and otherwise the lowest, preferring those without side reactions. Each saddle has a negative curvature in DFT, and was followed down on both sides. A lower path, or another reaction altogether, may exist. Any barrier between the gas and the path's start wasn't searched for in DFT.", "zero_point_terms": "They are harmonic, from the vibrations of 10 atoms at and around the reacting bonds, with all the others held. Each is for r²SCAN+rVV10's own states, and needn't suit a method whose value is between others.", "warnings": "The optimiser's points go through the program's interface for dynamics, which can warn of a trajectory's energy whenever the search jumps to an unrelated structure. A real change of electronic state at a given structure shows against its single point, and is then listed as a doubt."}, "known_errors": ["This sort of step missed our check against measurements. Against 3 measured activation energies of hydrides' and HCl's sticking on Si(001) and Ge(001), with zero-point terms added and the lowest of our mechanisms for each, r²SCAN+rVV10 was off by 0.33 eV on average (98% of their mean size), and too low in each. On the same structures the error was 0.26 eV (77%) in HSE06-D3(BJ), 0.21 eV (62%) in rev-vdW-DF2, 0.19 eV (57%) in RPBE. An apparent activation energy of sticking is only a rough measure of the saddle's energy from the gas.", "In 94 random steps of this kind, a second search with two to four times the tries found a path more than 0.1 eV lower, or one with no barrier, in 6, where barriers averaged 1.0 eV. Six slower ones hadn't ended, and neither search can find a mechanism that wasn't among its routes.", "On our structures, mostly of non-metals, VASP's single points repeated 133 of r²SCAN+rVV10's barriers to 0.008 eV on average (1% of their mean size), and 159 reaction energies to 0.012 eV (1%). A finer k-mesh moved such values by under 0.01 eV on average (under 1%), and by 0.17 eV at most.", "Energies are electronic ones, extrapolated to no smearing, with no zero-point, thermal or entropy terms and no spin–orbit coupling. They hold for this slab and coverage, and the slab's size wasn't varied for this case."], "doubts": ["Some of these results are doubtful; see the notes after them."], "reacting_bonds": {"site_and_mechanism": "PH₂ goes to a surface As atom and H to the other", "bonds_to_form": ["P75–As6", "H76–As4"], "bonds_to_break": ["P75–H76"], "bonds_free_to_break_or_stay": ["As4–As6"]}, "outcome": "One saddle was found on the path.", "values": [{"quantity": "barrier", "definition": "The energy of the saddle less that of the adsorbed complex. The path itself starts 0.03 eV above the latter, and no barrier between those two was calculated.", "eV": {"r²SCAN+rVV10": 1.93, "HSE06-D3(BJ)": 2.02, "rev-vdW-DF2": 1.84, "RPBE": 1.93}, "agreement": "The slab's 3 methods with dispersion span 0.18 eV, or 9% of r²SCAN+rVV10's value.", "zero_point_term_to_add_eV": {"r²SCAN+rVV10": -0.09}}, {"quantity": "saddle's energy from the gas", "definition": "The energy of the saddle less that of the reactants apart. It's negative where the saddle lies below the gas's level.", "eV": {"r²SCAN+rVV10": 1.66, "HSE06-D3(BJ)": 1.62, "rev-vdW-DF2": 1.59, "RPBE": 2.06}, "agreement": "The slab's 3 methods with dispersion agree on the sign, and span 0.07 eV, or 4% of r²SCAN+rVV10's value. RPBE, without dispersion, has the same sign as r²SCAN+rVV10.", "zero_point_term_to_add_eV": {"r²SCAN+rVV10": -0.05}}, {"quantity": "reverse barrier", "definition": "The energy of the saddle less that of the path's end.", "eV": {"r²SCAN+rVV10": 0.59, "HSE06-D3(BJ)": 0.65, "rev-vdW-DF2": 0.54, "RPBE": 0.59}, "agreement": "The slab's 3 methods with dispersion span 0.11 eV, or 19% of r²SCAN+rVV10's value.", "zero_point_term_to_add_eV": {"r²SCAN+rVV10": -0.08}}, {"quantity": "largest rise", "definition": "Each method's own largest rise from one state to a later one, between the reactants and the products, among the states that it calculated. In r²SCAN+rVV10 it's from the adsorbed complex to the saddle.", "eV": {"r²SCAN+rVV10": 1.93, "HSE06-D3(BJ)": 2.02, "rev-vdW-DF2": 1.84, "RPBE": 2.06}, "agreement": "The slab's 3 methods with dispersion span 0.18 eV, or 9% of r²SCAN+rVV10's value.", "zero_point_term_to_add_eV": {"r²SCAN+rVV10": -0.09}}, {"quantity": "adsorption energy", "definition": "The energy of the adsorbed complex less that of the reactants apart. It's negative where the gas binds, before it reacts. Only places near the reacting sites were searched.", "eV": {"r²SCAN+rVV10": -0.27, "HSE06-D3(BJ)": -0.4, "rev-vdW-DF2": -0.25, "RPBE": 0.13}, "agreement": "The slab's 3 methods with dispersion agree on the sign, and span 0.15 eV, or 56% of r²SCAN+rVV10's value. RPBE, without dispersion, has the opposite sign to r²SCAN+rVV10.", "zero_point_term_to_add_eV": {"r²SCAN+rVV10": 0.04}}, {"quantity": "reaction energy", "definition": "The energy of the path's end less that of the reactants apart. It's negative where the step releases energy. The product is the minimum in which this path ends, and may not be the lowest.", "eV": {"r²SCAN+rVV10": 1.07, "HSE06-D3(BJ)": 0.97, "rev-vdW-DF2": 1.05, "RPBE": 1.47}, "agreement": "The slab's 3 methods with dispersion agree on the sign, and span 0.10 eV, or 9% of r²SCAN+rVV10's value. RPBE, without dispersion, has the same sign as r²SCAN+rVV10.", "zero_point_term_to_add_eV": {"r²SCAN+rVV10": 0.03}}, {"quantity": "reaction energy to the lowest product found", "definition": "The same equation's energy, to the lowest product of a separate search over sites and conformers, which was built by rule and relaxed by DFT. No path to that product was calculated. This case's series take this value. Its route or site, before it relaxed: PH₂ goes to a surface As atom and H to the other. In it As4 is bonded to H76, As11 and As10; As6 is bonded to P75, As12 and As14; P75 is bonded to H78, H77 and As6; H76 is bonded to As4.", "eV": {"r²SCAN+rVV10": -0.25, "HSE06-D3(BJ)": -0.43, "rev-vdW-DF2": -0.13, "RPBE": 0.38}, "agreement": "The slab's 3 methods with dispersion agree on the sign, and span 0.30 eV, or 120% of r²SCAN+rVV10's value. RPBE, without dispersion, has the opposite sign to r²SCAN+rVV10."}], "rate_constants": {"about": "log₁₀ of rates in s⁻¹ over one saddle at one site, by harmonic transition-state theory. Each takes its method's energies, and r²SCAN+rVV10's quantum vibrations of the atoms that the zero-point terms cover, with those under 50 cm⁻¹ raised to that. The spread is that of the methods with dispersion. It isn't the whole error, since tunnelling, other paths, anharmonic motion and the other atoms' entropy are left out. None is given where a barrier is too low for the theory, or from a molecule that the method binds by under 3kT. They haven't been checked against measurements, and aren't rates of growth or etching.", "tables": [{"of": "From the gas over the saddle. It's for a free site and an ideal gas at 1 Torr, and holds while adsorbed molecules mostly desorb again. None is given where they would mostly fill the site.", "rates": [{"celsius": 400, "log10_per_second": {"r²SCAN+rVV10": -9.5, "HSE06-D3(BJ)": -9.2, "rev-vdW-DF2": -9.0, "RPBE": -12.5}, "spread_in_decades": 0.5}, {"celsius": 550, "log10_per_second": {"r²SCAN+rVV10": -7.2, "HSE06-D3(BJ)": -7.0, "rev-vdW-DF2": -6.8, "RPBE": -9.6}, "spread_in_decades": 0.4}, {"celsius": 700, "log10_per_second": {"r²SCAN+rVV10": -5.6, "HSE06-D3(BJ)": -5.3, "rev-vdW-DF2": -5.2, "RPBE": -7.6}, "spread_in_decades": 0.4}]}, {"of": "From the adsorbed complex over the saddle. The molecule can desorb instead, so this doesn't rank gases by how readily they react.", "rates": [{"celsius": 400, "log10_per_second": {"r²SCAN+rVV10": -2.0, "HSE06-D3(BJ)": -2.7, "rev-vdW-DF2": -1.3, "RPBE": null}, "spread_in_decades": 1.4}, {"celsius": 550, "log10_per_second": {"r²SCAN+rVV10": 0.5, "HSE06-D3(BJ)": 0.0, "rev-vdW-DF2": 1.1, "RPBE": null}, "spread_in_decades": 1.1}, {"celsius": 700, "log10_per_second": {"r²SCAN+rVV10": null, "HSE06-D3(BJ)": 1.8, "rev-vdW-DF2": null, "RPBE": null}}]}, {"of": "Backwards from the path's end over the saddle.", "rates": [{"celsius": 400, "log10_per_second": {"r²SCAN+rVV10": 8.9, "HSE06-D3(BJ)": 8.5, "rev-vdW-DF2": 9.3, "RPBE": 9.0}, "spread_in_decades": 0.8}, {"celsius": 550, "log10_per_second": {"r²SCAN+rVV10": 9.7, "HSE06-D3(BJ)": 9.3, "rev-vdW-DF2": 10.0, "RPBE": 9.7}, "spread_in_decades": 0.7}, {"celsius": 700, "log10_per_second": {"r²SCAN+rVV10": 10.2, "HSE06-D3(BJ)": 9.9, "rev-vdW-DF2": 10.5, "RPBE": 10.2}, "spread_in_decades": 0.6}]}]}, "states": {"about": "All of these are r²SCAN+rVV10's, unless a key names another method. An atom's number is its place in the cell, and a bonded neighbour is any atom within about 1.3 times the sum of the covalent radii, which at a saddle can be a mere contact. Energies count from the surface before the step, with any arriving gas far away. An imaginary wavenumber is from DFT's curvature along a direction that the optimiser's model gave, so its size is a lower limit. Stiff vibrations are the harmonic ones above 1300 cm⁻¹, of the atoms around the reacting bonds alone. Bader's charges are left out where their basins were doubtful, and on a slab with covalent bonds between like atoms, where their signs can mislead. Löwdin's are on another scale, and are too positive by the electrons that their orbitals miss, as their mean shows. A slab's gap and edges are those of the whole thin slab at its k-points, surface states and underside included, so they aren't the material's own. Those points omit Γ, so they can overstate even the slab's gap, and serve only to compare states. Where a molecule has no bound empty level, its LUMO is a state of its box. The dipole is the whole cell's, and is positive where its positive end is on top.", "in_order": [{"state": "the surface before the step", "is": "a minimum", "lengths_Å": {"As4–As6": 2.57}, "bonded_neighbours_Å": {"As4": "As10 2.50, As11 2.50, As6 2.57", "As6": "As12 2.50, As14 2.50, As4 2.57"}, "loewdin_charges_e": {"As4": 0.08, "As6": 0.08, "mean of all atoms": 0.03}, "gap_eV": {"r²SCAN+rVV10": 1.23, "HSE06-D3(BJ)": 1.66}, "band_edges_from_the_vacuum_eV": {"r²SCAN+rVV10": {"highest_filled": -5.29, "lowest_empty": -4.06}, "HSE06-D3(BJ)": {"highest_filled": -5.51, "lowest_empty": -3.84}}, "dipole_e_Å": -0.42}, {"state": "the arriving gas", "is": "a molecule of PH₃", "lengths_Å": {"P75–H76": 1.42}, "stiff_vibrations_per_cm": [2395, 2403, 2405], "bonded_neighbours_Å": {"P75": "H76 1.42, H77 1.42, H78 1.42", "H76": "P75 1.42"}, "loewdin_charges_e": {"P75": 0.06, "H76": 0.04, "mean of all atoms": 0.05}, "homo_lumo_gap_eV": {"r²SCAN+rVV10": 6.77, "HSE06-D3(BJ)": 6.92}}, {"state": "the adsorbed complex", "is": "a minimum off the path, the lowest that was found with the gas whole, which may lie at another site", "energy_eV": -0.27, "lengths_Å": {"P75–H76": 1.42, "P75–As13": 3.55, "P75–As6": 3.56}, "stiff_vibrations_per_cm": [2375, 2391, 2401], "bonded_neighbours_Å": {"As6": "As12 2.50, As14 2.50, As4 2.57", "As13": "Ga15 2.45, Ga21 2.45, As5 2.48", "P75": "H76 1.42, H77 1.42, H78 1.42", "H76": "P75 1.42"}, "loewdin_charges_e": {"As6": 0.08, "As13": -0.09, "P75": 0.05, "H76": 0.04, "mean of all atoms": 0.03}, "gap_eV": {"r²SCAN+rVV10": 1.21, "HSE06-D3(BJ)": 1.65}, "dipole_e_Å": -0.33}, {"state": "the path's start", "is": "a minimum", "energy_eV": -0.24, "lengths_Å": {"P75–As6": 3.65, "H76–As4": 3.63, "P75–H76": 1.42, "As4–As6": 2.57}}, {"state": "the saddle", "is": "a saddle", "energy_eV": 1.66, "lengths_Å": {"P75–As6": 2.54, "H76–As4": 1.67, "P75–H76": 1.89, "As4–As6": 2.54}, "angles_deg": {"H76–P75–As6": 81, "As4–As6–P75": 73, "P75–H76–As4": 117, "As6–As4–H76": 85}, "imaginary_wavenumber_per_cm": 744, "stiff_vibrations_per_cm": [1347, 2338, 2405], "bonded_neighbours_Å": {"As4": "H76 1.67, As11 2.48, As10 2.52, As6 2.54", "As6": "As14 2.51, As4 2.54, As12 2.91, P75 2.54", "P75": "H77 1.42, H78 1.42, As6 2.54", "H76": "As4 1.67"}, "loewdin_charges_e": {"As4": 0.22, "As6": 0.16, "P75": 0.02, "H76": 0.07, "mean of all atoms": 0.03}, "gap_eV": {"r²SCAN+rVV10": 1.0, "HSE06-D3(BJ)": 1.41}, "dipole_e_Å": -0.12}, {"state": "the path's end", "is": "a minimum", "energy_eV": 1.07, "lengths_Å": {"P75–As6": 2.42, "H76–As4": 1.51, "P75–H76": 3.2, "As4–As6": 2.51}, "stiff_vibrations_per_cm": [2167, 2323, 2376], "bonded_neighbours_Å": {"As4": "H76 1.51, As11 2.48, As6 2.51, As10 2.52", "As6": "P75 2.42, As4 2.51, As14 2.53", "P75": "H78 1.42, H77 1.43, As6 2.42", "H76": "As4 1.51"}, "loewdin_charges_e": {"As4": 0.29, "As6": 0.18, "P75": -0.01, "H76": 0.06, "mean of all atoms": 0.03}, "gap_eV": {"r²SCAN+rVV10": 0.76, "HSE06-D3(BJ)": 1.19}, "dipole_e_Å": -0.15, "other_bonds_since_the_reactants": "As6–As12 parted"}]}, "structures": {"about": "Positions in Å of the reacting groups and the atoms that hold them, with the vacuum along +z. The slab is periodic in its plane, so two bonded atoms may be printed a cell apart. The minima and saddles are r²SCAN+rVV10's.", "the path's start": "As4 6.23 6.18 16.74; As6 8.03 8.01 16.75; As10 7.18 4.41 15.26; As11 4.41 7.17 15.32; As12 9.80 7.06 15.27; As14 7.06 9.81 15.31; P75 5.50 8.14 19.38; H76 4.53 7.19 19.79; H77 6.47 7.74 20.35; H78 4.97 9.20 20.16", "the saddle": "As4 6.13 6.18 16.52; As6 7.67 8.11 17.09; As10 7.25 4.33 15.23; As11 4.26 7.23 15.26; As12 9.84 7.14 15.40; As14 6.94 9.86 15.45; P75 5.84 8.09 18.86; H76 5.49 6.43 18.04; H77 6.77 7.61 19.82; H78 5.42 9.26 19.56", "the path's end": "As4 6.09 6.25 16.43; As6 7.55 8.12 17.26; As10 7.27 4.36 15.24; As11 4.17 7.27 15.25; As12 9.86 7.15 15.44; As14 6.91 9.84 15.52; P75 5.94 8.59 19.02; H76 5.56 5.69 17.73; H77 6.58 7.53 19.73; H78 6.83 9.57 19.56"}, "notes_on_the_results": {"doubts": ["By the path's end, As6–As12 parted too. The equation doesn't show that, and the energies include it."]}, "run_times": ["relaxations with the learned potential PET-MAD and D3(BJ) (74 atoms): 26 s on 8 vCPUs (AMD EPYC).", "search for the step's paths with the learned potential PET-MAD and D3(BJ) (78 atoms): 966 s on 16 vCPUs (Intel Xeon).", "r²SCAN+rVV10 relaxation in our DFT code, with the learned potential PET-MAD choosing the steps, 11 runs (74 to 78 atoms): 61 to 465 s each on 16 vCPUs (AMD EPYC, AMD EPYC 9R45, Intel Xeon 6975P-C).", "r²SCAN+rVV10 single point in our DFT code, with a search for lower electronic states, 14 runs (74 to 78 atoms): 113 to 1,017 s each on 16 vCPUs (AMD EPYC, Intel Xeon).", "r²SCAN+rVV10 relaxation of a molecule in our DFT code, with the learned potential PET-MAD choosing the steps, 2 runs (4 atoms): 12 to 22 s each on 8 vCPUs (AMD EPYC).", "r²SCAN+rVV10 single point of a molecule in our DFT code, with a search for lower electronic states (4 atoms): 16 s on 8 vCPUs (AMD EPYC).", "r²SCAN+rVV10 search for saddles and their ends in our DFT code, with the learned potential PET-MAD choosing the steps (78 atoms): 2,349 s on 16 vCPUs (Intel Xeon Platinum 8375C).", "search for the lowest product with the learned potential PET-MAD and D3(BJ) (78 atoms): 181 s on 16 vCPUs (AMD EPYC).", "rev-vdW-DF2 single point in our DFT code, with a search for lower electronic states, 2 runs (74 to 78 atoms): 81 to 330 s each on 16 vCPUs (AMD EPYC, AMD EPYC 9755).", "RPBE single point in our DFT code, with a search for lower electronic states, 2 runs (74 to 78 atoms): 78 to 81 s each on 16 vCPUs (AMD EPYC).", "HSE06-D3(BJ) single point in our DFT code, with a search for lower electronic states (78 atoms): 35 s on one H100.", "ωB97M-V single point in our DFT code, with a search for lower electronic states (78 atoms): 68 s on one H100.", "rev-vdW-DF2 single point of a molecule in our DFT code, with a search for lower electronic states (4 atoms): 9 s on 8 vCPUs (AMD EPYC).", "RPBE single point of a molecule in our DFT code, with a search for lower electronic states (4 atoms): 6 s on 8 vCPUs (AMD EPYC).", "HSE06-D3(BJ) single point of a molecule in our DFT code, with a search for lower electronic states (4 atoms): 10 s on 8 vCPUs (AMD EPYC).", "HSE06-D3(BJ) single point in our DFT code, with a search for lower electronic states (74 atoms): 681 s on 16 vCPUs (AMD EPYC).", "rev-vdW-DF2 single points on 3 structures in our DFT code, with a search for lower electronic states (78 atoms): 379 s on 16 vCPUs (AMD EPYC).", "RPBE single points on 3 structures in our DFT code, with a search for lower electronic states (78 atoms): 407 s on 16 vCPUs (Intel Xeon).", "HSE06-D3(BJ) single points on 3 structures in our DFT code, with a search for lower electronic states (78 atoms): 3,339 s on 16 vCPUs (Intel Xeon).", "r²SCAN+rVV10 force constants by finite differences in our DFT code, 4 runs (74 to 78 atoms): 542 to 2,871 s each on 16 vCPUs (AMD EPYC, Intel Xeon).", "r²SCAN+rVV10 force constants by finite differences in our DFT code (4 atoms): 36 s on 8 vCPUs (AMD EPYC)."]}